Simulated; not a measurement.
{"formula": "Sc3Zn2Al", "space_group": "P4/mmm", "property": "orbital make-up of the electronic states", "method": {"name": "r²SCAN, with Löwdin's projections of the states", "program": "our DFT code", "known_error": "In our tests on 61 crystals, our DFT code and VASP agreed within 0.05 eV on a centre and 1 point on a share nine times in ten, but another choice of orbitals often changes a share by 10 to 60% of itself, and typically moves a centre by 0.1 eV, or by 0.3 for an early metal's d and 0.7 for a metal's p."}, "notes": ["Our DFT code projects the states on free atoms' orbitals, made orthogonal by Löwdin's method, and our own script averages over energy, so counts and shares are approximate.", "A shell's centre is the mean energy of the middle 80% of its filled states, over all its element's atoms, and its marks are the means around their 10% and 90% points. Its count includes its share of the bonds, so a formally empty shell has one too.", "In our tests against measurement (in arXiv:1505.05245 and arXiv:2007.11150), r²SCAN put the d states of Zn and Cd 1.6 to 3.2 eV too high.", "Energies are from the Fermi level, and states are counted down to −17 eV. A shell may have gaps between its marks, so its centre is a mean and needn't be a level. Weight in a distant band can pull a mark far out, and the centre too.", "Densities of states are of both spins, and are converged to about 5%, except beside narrow peaks and in dips. Those at the Fermi level are averaged over about 0.1 eV, so beside a steep edge they take in its tail.", "The rest of the states lies in shells that aren't named, such as most elements' outer s, or in no orbital, as between the atoms. Most metals' empty p shells aren't projected on, so their neighbours' counts and shares take in part of that weight.", "The d shell of Sc is wide enough to take in part of the neighbours' states, so its weight in the filled states and at the Fermi level can be too high."], "structure": {"cell": {"a": 3.338, "c": 10.087}, "sites": [["Sc", "1a", 0, 0, 0], ["Sc", "2g", 0, 0, 0.3266], ["Zn", "2h", 0.5, 0.5, 0.1637], ["Al", "1d", 0.5, 0.5, 0.5]], "relaxed_in": "r²SCAN", "starting_structure": "a calculated one from the Alexandria database"}, "values": {"filled_shells": {"Sc 3d": {"electrons_per_atom": 2.1, "centre_eV": -1.63, "lower_mark_eV": -4.7, "upper_mark_eV": -0.2}, "Zn 3d": {"electrons_per_atom": 9.9, "centre_eV": -7.27, "lower_mark_eV": -7.4, "upper_mark_eV": -7.1}, "Al 3p": {"electrons_per_atom": 2.6, "centre_eV": -2.45, "lower_mark_eV": -5.6, "upper_mark_eV": -0.8}}, "states_at_the_fermi_level_per_eV_per_atom": 0.72, "mean_states_per_eV_per_atom_in_ranges_from_the_fermi_level": {"−1.5 to 0 eV": 0.61, "−0.3 to 0 eV": 0.65, "0 to 0.3 eV": 0.68, "0 to 1.5 eV": 0.86}, "shares_at_the_fermi_level_percent": {"Sc 3d": 79, "Al 3p": 5, "Zn 3d": 1, "the rest": 15}, "states_at_the_fermi_level_per_eV_per_atom_of_its_element": {"Sc 3d": 1.14, "Zn 3d": 0.025, "Al 3p": 0.21}}, "ground_state": {"method": "r²SCAN", "program": "our DFT code", "energy_above_hull_meV_per_atom": 0, "magnetic_order": "none"}, "notes_on_the_results": {"notes": ["Within 1.5 eV of the Fermi level the density of states, per eV and atom and averaged over about 0.1 eV, is highest (1.46) at the upper end of that range. Within 1.5 eV of the Fermi level it is lowest (0.44) at +0.65 eV."]}, "run_times": {"this_property": ["Our DFT code, r²SCAN single point with density of states (6 atoms, 484 k-points, 2,800-point k-mesh for the density of states): 24 s on 4 vCPUs (AMD EPYC)."]}}